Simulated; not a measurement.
{"title": "Cl* → Cl(g), at a surface C atom on otherwise H-covered diamond(110)", "sort": "desorption of a radical", "process": "epitaxy on diamond from the vapour, or its doping, pretreatment or contamination", "equation": "Cl* → Cl(g)", "surface": "H-covered diamond(110): unreconstructed. Each dangling bond bears H, except at the reacting site. The site is two bonded surface atoms (C and C), of which the first bears Cl and the second H. The step takes place at the first of those two atoms. In the equation, * marks a group on the surface.", "series": [{"series": "desorption of a radical, as the reaction changes (crystal: diamond; face: (110); cover of the other sites: H; other atom's group: H; at a surface C atom)", "what_changes": "the reaction", "here": "Cl* → Cl(g)"}, {"series": "desorption of a radical, as the face changes (reaction: Cl* → Cl(g); crystal: diamond; cover of the other sites: H; other atom's group: H; at a surface C atom)", "what_changes": "the face", "here": "(110)"}], "method": {"slab": "The slab has 4 atomic layers, and was built at the bulk's r²SCAN+rVV10 lattice constants. Its lowest layer is held, as is the underside's ending of H. The top's reconstruction and cover were chosen, and weren't tested against others. For this record DFT relaxed all but the 48 held atoms of the slab's 144 (C₉₆H₄₇Cl), in a periodic cell of 10.06 by 10.67 Å at 90° (1.07 nm²) that is 20 Å high.", "dft": "Plane-wave PAW DFT in our DFT code, with a cutoff of 510 eV (around which the plane waves fade out), a 2×2 mesh of k-points shifted from Γ by 0.5 and 0.5 of a step, Gaussian smearing of 0.02 eV and a dipole correction. Each gas is one molecule in a box, at the same cutoff. Structures were converged on r²SCAN+rVV10's own forces, to 0.03 eV/Å unless a doubt says otherwise, by our optimiser, in which a learned potential only chooses the next point. Each energy is then a single point with a search for lower electronic states, magnetic ones included. The values in HSE06-D3(BJ), rev-vdW-DF2, RPBE and ωB97M-V are such single points on r²SCAN+rVV10's structures, and not those methods' own minima or saddles. RPBE has no dispersion term, so can put a state that dispersion binds, as it does a large adsorbed molecule, far too high.", "search": "Where a state's sites or forms were searched, that was done with the potential PET-MAD (PET-MAD-S 1.6, learned from r²SCAN without spin), with D3(BJ) added. DFT relaxed the lowest few, and its lowest is given, passing over any that were seen to have split or swapped atoms. A lower form may exist."}, "known_errors": ["Too few measurements were found to check this sort of step. Against the measured barrier to methyl's desorption from GaAs(001), whose face and coverage needn't be ours, r²SCAN+rVV10 was 0.37 eV too low (19% of its size). On the same structures the error was 0.26 eV (13%) in HSE06-D3(BJ), 0.36 eV (18%) in rev-vdW-DF2, 0.74 eV (38%) in RPBE.", "On our structures, mostly of non-metals, VASP's single points repeated 133 of r²SCAN+rVV10's barriers to 0.008 eV on average (1% of their mean size), and 159 reaction energies to 0.012 eV (1%). A finer k-mesh moved such values by under 0.01 eV on average (under 1%), and by 0.17 eV at most.", "Energies are electronic ones, extrapolated to no smearing, with no zero-point, thermal or entropy terms and no spin–orbit coupling. They hold for this slab and coverage, and the slab's size wasn't varied for this case."], "values": [{"quantity": "desorption energy", "definition": "The energy that it takes to break the C–Cl bond and carry the radical to the gas, with the surface relaxed before and after. No path between the two was calculated.", "eV": {"r²SCAN+rVV10": 3.12, "HSE06-D3(BJ)": 3.2, "rev-vdW-DF2": 3.27, "RPBE": 2.57, "ωB97M-V": 3.34}, "agreement": "The slab's 4 methods with dispersion agree on the sign, and span 0.22 eV, or 7% of r²SCAN+rVV10's value. RPBE, without dispersion, has the same sign as r²SCAN+rVV10."}], "states": {"about": "All of these are r²SCAN+rVV10's, unless a key names another method. An atom's number is its place in the cell, and a bonded neighbour is any atom within about 1.3 times the sum of the covalent radii, which at a saddle can be a mere contact. Atoms' moments are Hirshfeld's. A slab's gap and edges are those of the whole thin slab at its k-points, surface states and underside included, so they aren't the material's own. Those points omit Γ, so they can overstate even the slab's gap, and serve only to compare states. The dipole is the whole cell's, and is positive where its positive end is on top.", "each": [{"state": "the surface before", "formula": "C₉₆H₄₇Cl", "forms_relaxed_by_dft": 2, "bonded_neighbours_Å": {"C11": "C6 1.51, C7 1.51, C35 1.56, Cl144 1.95", "Cl144": "C11 1.95"}, "bader_charges_e": {"C11": 0.06, "Cl144": -0.37}, "gap_eV": {"r²SCAN+rVV10": 3.34, "HSE06-D3(BJ)": 3.92}, "band_edges_from_the_vacuum_eV": {"r²SCAN+rVV10": {"highest_filled": -4.53, "lowest_empty": -1.19}, "HSE06-D3(BJ)": {"highest_filled": -5.02, "lowest_empty": -1.09}}, "dipole_e_Å": -0.33, "positions_Å": "C6 3.76 2.66 10.61; C7 6.30 2.66 10.61; C11 5.03 3.47 10.64; C35 5.03 4.46 9.44; Cl144 5.03 4.07 12.49"}, {"state": "the surface after", "formula": "C₉₆H₄₇", "forms_relaxed_by_dft": 2, "bonded_neighbours_Å": {"C11": "C6 1.49, C7 1.49, C35 1.49"}, "bader_charges_e": {"C11": -0.08}, "moments_muB": {"cell": 1.0, "C11": 0.58}, "gap_eV": {"r²SCAN+rVV10": 2.33, "HSE06-D3(BJ)": 3.05}, "band_edges_from_the_vacuum_eV": {"r²SCAN+rVV10": {"highest_filled": -3.56, "lowest_empty": -1.23}, "HSE06-D3(BJ)": {"highest_filled": -4.0, "lowest_empty": -0.95}}, "dipole_e_Å": -0.08, "positions_Å": "C6 3.78 2.71 10.63; C7 6.28 2.71 10.63; C11 5.03 3.51 10.53; C35 5.03 4.46 9.38"}, {"state": "Cl in the gas", "formula": "Cl", "bonded_neighbours_Å": {"Cl1": "none"}, "bader_charges_e": {"Cl1": 0.0}, "moments_muB": {"molecule": 1.0, "Cl1": 1.0}}]}, "run_times": ["relaxations with the learned potential PET-MAD and D3(BJ), 2 runs (143 to 144 atoms): 48 to 50 s each on 8 vCPUs (Intel Xeon).", "r²SCAN+rVV10 relaxation in our DFT code, with the learned potential PET-MAD choosing the steps, 4 runs (143 to 144 atoms): 56 to 287 s each on 16 vCPUs (AMD EPYC, Intel Xeon).", "r²SCAN+rVV10 single point in our DFT code, with a search for lower electronic states, 4 runs (143 to 144 atoms): 63 to 185 s each on 16 vCPUs (AMD EPYC, AMD EPYC 9755, Intel Xeon, Intel Xeon 6975P-C).", "rev-vdW-DF2 single point in our DFT code, with a search for lower electronic states, 2 runs (143 to 144 atoms): 63 to 109 s each on 16 vCPUs (AMD EPYC 9755, Intel Xeon 6975P-C).", "RPBE single point in our DFT code, with a search for lower electronic states, 2 runs (143 to 144 atoms): 51 to 77 s each on 16 vCPUs (AMD EPYC 9755).", "HSE06-D3(BJ) single point in our DFT code, with a search for lower electronic states, 2 runs (143 to 144 atoms): 15 to 19 s each on one H100.", "ωB97M-V single point in our DFT code, with a search for lower electronic states, 2 runs (143 to 144 atoms): 30 to 32 s each on one H100.", "r²SCAN+rVV10 relaxation of a molecule in our DFT code, with the learned potential PET-MAD choosing the steps (1 atoms): 79 s on 8 vCPUs (AMD EPYC).", "r²SCAN+rVV10 single point of a molecule in our DFT code, with a search for lower electronic states (1 atoms): 112 s on 8 vCPUs (AMD EPYC).", "rev-vdW-DF2 single point of a molecule in our DFT code, with a search for lower electronic states (1 atoms): 89 s on 8 vCPUs (AMD EPYC).", "RPBE single point of a molecule in our DFT code, with a search for lower electronic states (1 atoms): 29 s on 8 vCPUs (AMD EPYC).", "HSE06-D3(BJ) single point of a molecule in our DFT code, with a search for lower electronic states (1 atoms): 28 s on 8 vCPUs (AMD EPYC).", "ωB97M-V single point of a molecule in our DFT code, with a search for lower electronic states (1 atoms): 81 s on 8 vCPUs (AMD EPYC)."]}